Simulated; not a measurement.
{"property": "core-level binding energies and their shifts (XPS)", "surface": "Ge(100)-(2×1), with one OH and one H on each dimer, and every OH on the same side of the row", "species": "Cl2 (chlorine), after a reaction on the surface. It is split into Cl (bonded to the surface's Ge) and Cl (with no bond to the surface). Within the adsorbate 1 Cl–Cl bond opened. Within the slab 1 Ge–H bond opened and 1 O–H bond formed.", "structure_from": "r²SCAN+rVV10 in our DFT code relaxed it, after a search with a learned potential. That search was for the whole adsorbate and met this product on the way, so other products may lie lower, and the barrier to it wasn't calculated. In that functional it lies at -3.22 eV from the clean slab and the free adsorbate.", "series": ["Core levels of the products of the adsorption of chlorinating gases on Ge(100)-(2×1), with one OH and one H on each dimer, and every OH on the same side of the row, changing the gas", "Core levels of the products of the adsorption of Cl2 on the hydroxylated (100) faces of Si and Ge, changing the share of Ge", "Core levels of the products of the adsorption of Cl2 on Ge(100), changing how the surface is ended"], "slab": "The slab was cut from the bulk crystal, with 7 atomic layers and an H-capped back. The lowest 2 layers and their H are held. The best arrangements from annealing with the learned potential PET-MAD-S were at most 0.01 eV lower in DFT. Here its cell has 56 Ge, 24 H, 4 O and 2 Cl in all, on 1.28 nm², which makes 0.78 of the added species per nm².", "definition": "A binding energy is the energy that takes one electron out of that atom's core shell, with the other electrons relaxed and the nuclei held, as in the main line of an X-ray photoelectron spectrum (XPS). It counts from the clean face's vacuum level, with the substrate's own lines held where they are on the clean face, as spectra are aligned in practice. A measured spectrum counts from the sample's Fermi level, and so lies several eV lower, so it's the distances between the lines here, the substrate's included, that compare with one. A shift is this line less the other, so that a positive one is a higher binding energy. Its initial-state part is the change in the depth of the shell's Kohn–Sham level without a hole, and its final-state part is the rest, which is negative where the hole is better screened. Satellites, multiplets and vibrations are left out.", "method": "Plane-wave PAW DFT in VASP 6.6.1, in r²SCAN, HSE06 and PBEsol, all on that one structure, with a cutoff of 450 eV, real-space projectors, Gaussian smearing of 0.05 eV, a shifted 2×2 mesh, and the Coulomb kernel cut off across the vacuum. The PAW files are Ge_d, H, O and Cl_GW. Each energy is the difference of two self-consistent total energies, with and without the hole (ΔSCF). The hole is spherical and has no spin, and the rest of the core is frozen. The runs have no spin. The electron leaves the slab. Our own classical correction turns the thin slab, with a hole in every cell, into a thick solid with one hole. It treats the hole as a charge in a layered dielectric (after Komsa and Pasquarello, Phys. Rev. Lett. 110, 095505, 2013), whose permittivity is the slab's own answer to a field in r²SCAN. With a hole the bands' fillings are held, with few or no empty bands, so VASP's warnings of too few bands and of their order are expected. The energy is minimised until a step gains under 3 meV, or for at most 16 steps (twice, if those still gain over 30), in PBEsol from the ground state's orbitals, and then in each other functional from the last one's. That aims at the state which grows out of the ground state, though where the hole pulls an empty level down, electrons can drift into it. Ge's 3d shell is in the valence, so a hole in its 3p shell stands in for one in 3d. HSE06 took one point of that mesh, plus r²SCAN's change from there to the whole mesh. Charges are Bader's, from critic2, and count the hole's own. They're only a rough guide to a shift, since a hole makes its atom's basin swell, and the border between two atoms of one element moves easily. So a species' gain of Bader electrons overstates what the hole draws from the slab, most of all where its atom is bonded to the surface. A bond here is a distance within about 0.4 Å of the sum of two covalent radii.", "scale": "The calculation gives only differences, so each functional is made to match one measured line of each element, which no shift depends on: Cl 2p3/2 at 207.39 eV in HCl gas (as given by Beach, 1985); Ge 3d5/2 at 36.85 eV in GeH4 gas (our estimate from the unresolved doublet's 36.9 eV in Perry and Jolly, 1973, on a later calibration); O 1s at 539.9 eV in H2O gas (as given by Ozaki et al., 2016).", "known_errors": "Our lab check was on bare and ended faces of Si, Ge, diamond and SiC, small organic molecules on Si and Ge, and bare III–V faces. r²SCAN missed 31 measured shifts between two lines of one element in one sample by 0.12 eV on average, or 25% of their mean size (HSE06 by 0.12 eV and PBEsol by 0.14 eV), and by 0.6 at most, and had the right sign in 24 of the 25 of 0.2 eV or more. It missed 6 distances between lines of unlike elements by 0.17 eV on average, or 0.06% (HSE06 by 0.16 eV and PBEsol by 0.24 eV), and by 0.3 at most. In a change of those from one species or surface to another it missed by 0.23 eV, or 25% of the changes' mean size. That met our own marks. On the molecules by which we chose the PAW files, r²SCAN's shifts differed on average from those of all-electron PySCF, whose whole core relaxes, by 0.09 eV for Cl (3%; 7 molecules; 0.03 eV in the final-state part alone), 0.04 eV for Ge (1%; 5 molecules; 0.10 eV in the final-state part alone) and 0.03 eV for O (2%; 8 molecules; 0.05 eV in the final-state part alone). In tests on a few insulators and semiconductors, a line moved by 0.03 eV on average and 0.16 at most with the holes twice as far apart, at the same coverage (21 holes, in PBEsol); by 0.03 eV on average and 0.10 at most with a thicker slab (9 holes, in PBEsol); by 0.01 eV on average and 0.08 at most with a finer k-mesh (15 holes, in PBEsol); by 0.03 eV on average and 0.13 at most with a cutoff of 600 eV and exact projectors (9 holes, in r²SCAN). No shift of a surface species from a free molecule was checked against measurements, and such a one also has the error of the face's vacuum level. The lines are for this coverage, and include the field of the species in the other cells. In three PBEsol tests outside metals, a quarter of the coverage moved a line by 0.14 to 0.37 eV, or 14 to 27% of the species' change to the vacuum level. A line also depends on its structure: bonds 0.02 Å shorter moved one molecule's Hf 4f by 0.22 eV.", "substrate": {"about": "Its own lines are of a hole on one atom near the clean slab's middle, which is only 6 Å under its outermost atoms, moved by their initial-state shifts to the mean of that element's atoms there.", "binding_energy_eV": {"Ge 3d5/2": {"r²SCAN": 33.84, "HSE06": 33.95, "PBEsol": 33.87}}, "standard_deviation_of_those_atoms'_levels_in_r²SCAN_eV": {"Ge": 0.11}, "electronic_permittivity_in_the_slab's_middle_in_r²SCAN": 14.6, "change_of_the_vacuum_level_from_the_clean_face's_in_r²SCAN_eV": 0.46}, "lines": [{"line": "Cl 2p3/2", "atom": "Cl1", "which_is": "Cl, bonded to Ge of the surface", "atoms_like_it_with_itself": 1, "bond_lengths_ang": {"surface Ge": [2.22]}, "hydrogen_bonds": ["accepted from O, 2.58 Å from the H"], "height_over_the_clean_face's_outermost_heavy_atom_ang": 0.2, "binding_energy_eV": {"r²SCAN": 203.39, "HSE06": 203.39, "PBEsol": 203.36}, "shifts": [{"from": "free Cl2's Cl bonded to Cl", "eV": {"r²SCAN": -4.53, "HSE06": -4.51, "PBEsol": -4.55}, "initial-state_part_in_r²SCAN_eV": -1.71, "final-state_part_in_r²SCAN_eV": -2.82}], "in_r²SCAN": {"bader_charge_without_and_with_the_hole_e": [-0.57, 0.06], "species'_gain_of_bader_electrons_with_the_hole": 0.35, "correction_for_the_hole's_images_already_included_eV": 2.47}}, {"line": "Cl 2p3/2", "atom": "Cl2", "which_is": "Cl (which has no bond to the surface)", "atoms_like_it_with_itself": 1, "hydrogen_bonds": ["accepted from O, 2.39 Å from the H"], "height_over_the_clean_face's_outermost_heavy_atom_ang": 0.5, "binding_energy_eV": {"r²SCAN": 201.79, "HSE06": 201.74, "PBEsol": 201.9}, "shifts": [{"from": "free Cl2's Cl bonded to Cl", "eV": {"r²SCAN": -6.13, "HSE06": -6.15, "PBEsol": -6.01}, "initial-state_part_in_r²SCAN_eV": -3.18, "final-state_part_in_r²SCAN_eV": -2.95}], "in_r²SCAN": {"bader_charge_without_and_with_the_hole_e": [-0.7, -0.01], "species'_gain_of_bader_electrons_with_the_hole": 0.29, "correction_for_the_hole's_images_already_included_eV": 2.51}}, {"line": "Ge 3d5/2", "atom": "Ge3", "which_is": "surface Ge bonded to 3 Ge, and to Cl of the species", "atoms_like_it_with_itself": 1, "bond_lengths_ang": {"Ge": [2.44, 2.45, 2.55], "species Cl": [2.22]}, "height_over_the_clean_face's_outermost_heavy_atom_ang": -1.7, "binding_energy_eV": {"r²SCAN": 34.37, "HSE06": 34.49, "PBEsol": 34.34}, "shifts": [{"from": "the substrate's own line", "eV": {"r²SCAN": 0.52, "HSE06": 0.54, "PBEsol": 0.47}, "initial-state_part_in_r²SCAN_eV": 0.39, "final-state_part_in_r²SCAN_eV": 0.13}], "in_r²SCAN": {"bader_charge_without_and_with_the_hole_e": [0.44, 0.19], "correction_for_the_hole's_images_already_included_eV": 2.22}}, {"line": "O 1s", "atom": "O4", "which_is": "surface O bonded to 2 H and Ge", "atoms_like_it_with_itself": 1, "bond_lengths_ang": {"H": [0.98, 1.05], "Ge": [2.01]}, "hydrogen_bonds": ["donated to Cl, 2.58 Å from the H", "donated to O, 1.49 Å from the H"], "height_over_the_clean_face's_outermost_heavy_atom_ang": -0.1, "binding_energy_eV": {"r²SCAN": 538.22, "HSE06": 538.24, "PBEsol": 538.09}, "in_r²SCAN": {"bader_charge_without_and_with_the_hole_e": [-1.29, -0.83], "correction_for_the_hole's_images_already_included_eV": 2.41}}], "agreement_of_the_functionals": {"shifts_whose_sign_they_agree_on": 3, "shifts_whose_sign_they_disagree_on": 0, "their_mean_span": "0.08 eV, or 2% of the shifts' mean size"}, "clean_face's_top_atoms'_binding_energies_in_r²SCAN_eV": ["O bonded to H and Ge, 0.0 Å deep: 536.06", "Ge bonded to O and 3 Ge, 1.7 Å deep: 34.35", "Ge bonded to H and 3 Ge, 1.6 Å deep: 33.93", "Ge bonded to 4 Ge, 2.9 Å deep: 33.77"], "structure": {"about": "In Å, with z along the outward normal. The atoms with lines are numbered, and the rest of the species and the slab's nearest atoms follow.", "cell_ang": [[11.313, 0.0, 0.0], [0.0, 11.313, 0.0], [0.0, 0.0, 22.0]], "atoms": ["Cl1 0.00 0.00 0.00", "Cl2 -0.55 3.92 0.27", "Ge3 -0.74 0.86 -1.91", "O4 2.16 8.53 -0.27", "H 1.69 9.38 -0.21", "H 1.45 7.77 -0.19", "Ge 3.04 8.28 -2.06", "H 0.20 6.16 0.54", "H -2.78 3.08 0.44", "Ge 1.11 1.92 -3.10", "Ge -1.74 -0.99 -3.15", "O 0.47 6.65 -0.26", "Ge -2.59 2.63 -1.79", "Ge 0.35 5.46 -1.69", "O -3.41 2.72 -0.20", "H 2.58 3.32 -0.39", "Ge 1.16 7.28 -3.23", "Ge 2.13 3.72 -1.80", "Ge -1.62 4.60 -2.95"]}, "run_times": ["the ground state of a slab in VASP, in PBEsol and then r²SCAN, with its answer to a field (86 atoms): 831 s on 16 vCPUs (Intel Xeon).", "the ground state of a slab in VASP, in PBEsol and then r²SCAN and then HSE06 (86 atoms): 2,236 s on 16 vCPUs (AMD EPYC).", "a core hole of a slab in VASP, in PBEsol and then r²SCAN, 4 runs (86 atoms): 566 to 977 s each on 16 vCPUs (AMD EPYC, Intel Xeon).", "a core hole of a slab in VASP, in PBEsol and then r²SCAN and then HSE06, 4 runs (86 atoms): 1,183 to 1,664 s each on 16 vCPUs (AMD EPYC, Intel Xeon)."]}